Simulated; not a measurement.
{"formula": "NaSbF4", "space_group": "P2_1/c", "property": "vacancy", "of": {"defect": "F vacancy", "site": ["F", "4e", 0.2623, 0.5997, 0.157], "charge": 0}, "method": {"name": "r²SCAN+rVV10 supercell, relaxed in a fixed cell", "program": "dft", "known_error": "In 25 pure metals the vacancy's energy was 0.3 eV from the measured one on average and up to 1.1 eV off, and five vacancies other than O's in compounds with a gap were 0.2 to 1.1 eV too low; no alloy or metallic compound was checked, and of magnetic compounds only two oxides, whose O vacancies were 0.3 and 0.9 eV too high."}, "notes": ["It is in a supercell of 96 atoms that repeats every 10.8 Å.", "In the compound the chemical potential of F is at most its element's, and wherever it is lower, the vacancy costs less by as much.", "Only the neutral defect was calculated, though in a crystal with a gap a charged one may cost less.", "An element's sites are numbered in the order in which the structure lists them.", "The values leave out spin–orbit coupling.", "The remaining notes are on the crystal's structure and ground state.", "The gap of a halide in r²SCAN+rVV10 is typically 25 to 35% too narrow, by our tests."], "caution": "The crystal's structure or ground state is in some doubt; see the notes after the results.", "structure": {"cell": {"a": 7.87, "b": 5.316, "c": 8.486, "beta": 97.54}, "sites": [["Na", "4e", 0.1221, 0.2203, 0.1478], ["Sb", "4e", 0.336, 0.7366, 0.3709], ["F", "4e", 0.1221, 0.5653, 0.8488], ["F", "4e", 0.1631, 0.0353, 0.9166], ["F", "4e", 0.2623, 0.5997, 0.157], ["F", "4e", 0.394, 0.0449, 0.2332]], "relaxed_in": "r²SCAN+rVV10", "starting_structure": "a measured one from the Crystallography Open Database"}, "values": {"formation_energy_with_its_atom_put_in_its_element_eV": 4.98, "the_same_with_no_atom_moved_eV": 5.19, "element_as": "F₂ molecules", "change_of_net_moment_muB": 1.0}, "ground_state": {"method": "r²SCAN+rVV10", "program": "dft", "energy_above_hull_meV_per_atom": 0, "magnetic_order": "none"}, "notes_on_the_results": {"notes": ["Of the sites that DFT relaxed, the cheapest is F3.", "Relaxing moves the nearest atoms: 1 Sb by 0.22 Å inwards; 1 Na by 0.09 Å outwards.", "The crystal's gap in r²SCAN+rVV10 is 4.71 eV, and the vacancy leaves 1.0 electrons in it, about 2.0 eV above the valence band, and 1.0 empty states in it, about 3.5 eV above the valence band.", "A learned potential (PET-OMat) gave DFT its first guesses, and found no other low minimum by pushing the atoms around this vacancy. DFT also started from the undistorted crystal, and that gave the form that counts. Also relaxed: F2, 0.13 eV higher (its largest move is F's 0.30 Å, its shortest new contact is F–Na at 2.72 Å and its highest filled level lies about 3.1 eV above the valence band); F1 from the undistorted crystal, 0.14 eV higher (its largest move is F's 0.28 Å and its highest filled level lies about 2.1 eV above the valence band); F4, 0.14 eV higher (its largest move is F's 0.25 Å and its highest filled level lies about 2.9 eV above the valence band).", "The remaining notes are on the crystal's structure and ground state.", "Its volume ends 8% smaller than in the measured structure from which it began. The calculation leaves out thermal and zero-point expansion.", "Learned potentials relaxed some other structures of this formula and put them higher, and DFT didn't calculate them, so one may still be lower."]}, "run_times": {"this_property": ["The learned potential PET-OMat, relaxations of a supercell with a vacancy (95 atoms, 4 defect positions): 3.9 min on 16 vCPUs (AMD EPYC).", "r²SCAN+rVV10 relaxation in a fixed cell, 15 runs (6 k-points): from 41 s (96 atoms, 6 steps) to 1.9 min (95 atoms, spin-polarised, 9 steps) on 16 vCPUs (AMD EPYC), summing to 20 min.", "r²SCAN+rVV10 single point, 25 runs: from 7 s (24 atoms, 48 k-points) to 93 s (95 atoms, 12 k-points, spin-polarised) on 16 vCPUs (AMD EPYC), summing to 20 min.", "r²SCAN+rVV10 single point (24 atoms, 24 k-points): 12 s on 4 vCPUs (AMD EPYC).", "Together these used 12 vCPU-hours.", "Its runs, timed or not, include those on the perfect crystal, but not any shared ones behind its element's energy."]}}